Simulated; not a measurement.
{"formula": "BaSnF6", "space_group": "Cmme", "property": "refractive index and optical absorption", "method": {"name": "r²SCAN by independent particles, moved to HSE06's gap, without excitons, local fields, phonons or spin–orbit coupling", "program": "dft", "known_error": "In our tests on 54 crystals with direct gaps over 1.2 eV, it missed the refractive index measured below the gap by 3% on average, while Abbe numbers were about a quarter too high, and absorption near the edge was often only half the measured."}, "notes": ["The onsets rest on HSE06's gap, which is too narrow in such halides, and leave out excitons, which lower a real edge and so take back part of that error. In our tests on five, that gap lay from 1.5 eV under the measured edge of absorption to 0.3 above it.", "The remaining notes are on the crystal's structure and ground state.", "The gap of a halide in r²SCAN is typically 25 to 35% too narrow, by our tests."], "caution": "The crystal's structure or ground state is in some doubt; see the notes after the results.", "structure": {"cell": {"a": 7.617, "b": 11.361, "c": 5.436}, "sites": [["Ba", "4g", 0, 0.25, 0.4387], ["Sn", "4a", 0.25, 0, 0], ["F", "8m", 0, 0.0663, 0.1589], ["F", "16o", 0.195, 0.1252, 0.7551]], "relaxed_in": "r²SCAN", "starting_structure": "a calculated one from the Open Quantum Materials Database"}, "values": {"refractive_index_at_long_wavelengths": 1.52, "electronic_permittivity": 2.32, "refractive_index_at_589_nm": 1.53, "refractive_index_at_589_nm_by_polarisation": {"along a": 1.53, "along b": 1.54, "along c": 1.53}, "birefringence_at_long_wavelengths": 0.012, "birefringence_at_589_nm": 0.012, "abbe_number": 80, "onset_of_direct_absorption_at_1_per_μm_eV": 7.02, "onset_above_band_gap_eV": 0.12, "onset_of_direct_absorption_at_10_per_μm_eV": 7.55, "direct_absorption_at_589_nm_per_μm": 0, "efficiency_of_an_ideal_solar_cell_0.5_μm_thick_by_direct_absorption_percent": 0.0}, "ground_state": {"method": "r²SCAN", "program": "dft", "energy_above_hull_meV_per_atom": 75, "magnetic_order": "none"}, "notes_on_the_results": {"notes": ["Every transition is moved up by 1.36 eV, which makes the least direct gap 6.95 eV, as in HSE06. The band gap in HSE06 is 6.89 eV, and without phonons nothing is absorbed between the two.", "The transition across r²SCAN's least direct gap, at Γ, is weak: its Kane energy 2|p|²/m is 0.21 eV, as a mean over polarisations (0.00 along a, 0.63 along b and 0.00 along c). The first transition at that point whose mean Kane energy is 1 eV or more lies 0.06 eV higher.", "Some polarisation reaches 1 per μm at 7.00 eV, and at 7.33 eV all of them do, a spread of 0.33 eV. By axis, it is first reached at 7.00 eV along a, 7.07 eV along b and 7.33 eV along c.", "Up to 14 eV, the mean ε₂, smoothed by 0.1 eV, has peaks of 1.1 at 7.8 eV, 1.2 at 10.5 eV, 2.0 at 11.9 eV and 2.8 at 13.2 eV.", "The remaining notes are on the crystal's structure and ground state.", "The crystal lies 75 meV per atom above another structure of this formula, one from the Materials Project in space group R-3."]}, "run_times": {"this_property": ["HSE06 single point with band energies (16 atoms, 36 k-points, bands at 5 k-points): 14 s on 16 vCPUs (AMD EPYC).", "r²SCAN single point with independent-particle optics (16 atoms, 72 k-points, 36-point k-mesh for the optics, 130 bands, k·p interpolation between the k-points): 41 s on 4 vCPUs (AMD EPYC).", "r²SCAN single point with independent-particle optics (16 atoms, 72 k-points, 1 k-point for the optics, 45 empty bands): 11 s on 4 vCPUs (AMD EPYC).", "Together these used 7.2 vCPU-minutes."]}}